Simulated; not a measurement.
{"formula": "SrAl2Se4", "space_group": "Cccm", "property": "point defect", "of": {"defect": "N on Se's site", "site": ["Se", "8l", 0.2365, 0.9167, 0]}, "method": {"name": "r²SCAN+rVV10 supercell at one k-point, searched from several starting structures in PBEsol, corrected for its size, and set against HSE06's band edges", "program": "VASP 6.6.1, with our DFT code for the band edges and the permittivity, and pydefect 0.10.1 for the correction", "known_error": "Twenty-four acceptors' levels were 0.26 eV from measured ones on average, and mostly too deep; formation energies were 0.5 eV off for Schottky and Frenkel pairs, nearly all in halides, and a like calculation of neutral oxygen vacancies was 0.8 eV off."}, "notes": ["Charges from +3 to −1 were calculated, in a supercell of 56 atoms whose images lie 12.4 Å apart. There, at one mean-value k-point, away from Γ, VASP relaxed 17 defect structures with PBEsol, and then, with r²SCAN+rVV10, the best at each charge that the defect held. A relaxation stops, often at its first step in the second functional, once it is predicted to gain under 4 meV more in the first or 8 meV in the second, and that gain is counted. One that runs out of steps may have up to 50 meV left. The size correction (after Kumagai and Oba) uses a static permittivity of 7.9 to 9.6 by axis. Of two sites it is on the one that is lowest at a charge of −1, by 0.16 eV in PBEsol. Its other charges were started only there, and on another site its levels may differ.", "N₂ is taken as no richer than at 1000 K and 1 bar, and all else is at 0 K.", "The remaining notes are on the crystal's structure and ground state.", "The gap in r²SCAN+rVV10 is typically 20 to 30% too narrow, by our tests."], "caution": "Some of these results are doubtful; see the notes after them.", "values": {"host_band_gap_eV": 4.1, "stable_charges": [1, 0, -1], "transition_levels": [{"charges": "+1/0", "above_valence_band_eV": 0.62, "below_conduction_band_eV": 3.47}, {"charges": "0/-1", "above_valence_band_eV": 0.85, "below_conduction_band_eV": 3.25}], "formation_energy_with_fermi_level_at_valence_band_top_eV": {"+2": 2.86, "+1": 2.8, "0": 3.42, "-1": 4.27}, "formation_energy_with_fermi_level_in_mid_gap_eV": 2.22, "growth_for_these_energies": {"favours_the_defect": "most", "chemical_potentials_from_elements_at_0_K_eV": {"N": -1.03, "Se": -0.28}, "in_equilibrium_with": ["N₂ gas at 1000 K and 1 bar", "solid SrSe from the Materials Project", "solid AlN from the Materials Project"]}, "unpaired_electrons": {"+1": 0, "0": 1, "-1": 0}, "capture_of_a_carrier": {"charge_before": 0, "captures": "electron", "zero_phonon_line_eV": 3.25, "relaxation_energy_eV": 1.08, "mean_phonon_energy_meV": 34, "huang_rhys_factor": 31.5, "classical_barrier_to_nonradiative_capture_eV": 1.08, "emission_peak_if_radiative_eV": 2.17, "emission_width_at_300_K_eV": 0.6}}, "structure": {"cell": {"a": 6.204, "b": 10.927, "c": 10.959}, "sites": [["Sr", "4a", 0, 0, 0.25], ["Al", "8l", 0.001, 0.2591, 0], ["Se", "8k", 0.25, 0.25, 0.1672], ["Se", "8l", 0.2365, 0.9167, 0]], "relaxed_in": "r²SCAN+rVV10", "starting_structure": "a calculated one from the Materials Project"}, "ground_state": {"method": "r²SCAN+rVV10", "program": "our DFT code", "energy_above_hull_meV_per_atom": 0, "magnetic_order": "none"}, "notes_on_the_results": {"notes": ["Aligned by the mean electrostatic potential, HSE06's valence-band top lies 0.32 eV below r²SCAN+rVV10's, and its conduction-band bottom 0.16 eV above r²SCAN+rVV10's, whose gap is 3.62 eV with the supercell's settings. Unless it is said below, a deep level stays put while those edges move, so its depth changes by that edge's shift.", "At a charge of −1, it has 2 Al at 1.83 Å and 2 Sr at 2.62 Å, where Se had 2 Al at 2.38 to 2.42 Å and 2 Sr at 3.24 Å, and lies 0.5 Å off the site, and 2 Sr atoms have moved 0.7 Å towards the defect's site. At a charge of 0, with one unpaired electron and 68% of the atoms' spin on one N, it has 2 Al at 1.83 Å and 2 Sr at 3.11 to 3.24 Å, where Se had 2 Al at 2.38 to 2.42 Å and 2 Sr at 3.24 Å, and lies 0.6 Å off the site. At a charge of +1, it has 2 Al at 1.77 to 1.79 Å and 1 Se at 2.07 Å, where Se had 2 Al at 2.38 to 2.42 Å and 2 Sr at 3.24 Å (of which 2 Sr are now 4.01 to 4.08 Å away), and lies 1.5 Å off the site.", "At a charge of 0 the defect can capture an electron from the conduction-band bottom, which frees 3.25 eV. The atoms then move, by 7.0 amu^½ Å in mass-weighted distance, and give 1.08 eV to phonons, so the emission peaks at 2.17 eV. Of that relaxation, 0.18 eV is the correction for the cell's size, mostly for the ions' polarisation beyond it. The motion and its forces are only those within the cell. By the forces that set off that motion, the phonons' mean energy is 34 meV, and so the Huang–Rhys factor is 31. That makes the band 0.45 eV wide at half its height in the cold, and 0.60 eV at 300 K. The two states' parabolas cross 1.1 eV up, which is the classical barrier to capture without light. Any error in HSE06's gap passes into these energies. Stiff modes rule the phonons' mean energy, so the Huang–Rhys factor is a lower bound. In our tests in GaN, this method's emission peaks were 0.15 to 0.9 eV too low.", "These numbers aren't settled, and are only for information. With the Fermi level at the valence-band top, the formation energy came out at 4.12 eV at a charge of +3.", "The charge 0 is stable by only 0.11 eV, which is within this method's error, so it may not be stable at all. Only the nearest neighbours are listed, so longer bonds may be left out. HSE06 often makes so wide a gap too narrow, by a few tenths of an eV or, in the widest, by over 2 eV, so levels may lie further from one edge or both than is given, and one just inside the true gap may be missed. The edges' error also passes into the formation energies of charged states, and of those with a shallow or localised carrier."]}, "run_times": {"this_property": ["Our DFT code, r²SCAN single point, 2 runs (14 atoms): 10 s (32 k-points) and 17 s (108 k-points) on 4 vCPUs (AMD EPYC).", "Our DFT code, r²SCAN single point with band energies (14 atoms, 32 k-points, bands at 57 k-points): 11 s on 16 vCPUs (AMD EPYC).", "Our DFT code, r²SCAN single point with band energies (14 atoms, 32 k-points, bands at 26 k-points): 15 s on 4 vCPUs (AMD EPYC).", "Our DFT code, HSE06 single point with band energies (14 atoms, 18 k-points, bands at 5 k-points): 47 s on 16 vCPUs (AMD EPYC).", "Our DFT code, r²SCAN single point with band energies (14 atoms, 75 k-points, bands at 4 k-points): 9 s on 4 vCPUs (AMD EPYC).", "Our DFT code, r²SCAN DFPT Γ-point phonons, permittivity and Born charges with their ground state (14 atoms, 32 k-points, further k-points of its own for the field's response): 22 s on 16 vCPUs (AMD EPYC).", "pydefect, finite-size charge corrections, 20 runs: 2 to 3 s each on 4 vCPUs (AMD EPYC), summing to 43 s.", "Its runs, timed or not, include those on the perfect crystal, and any on an element, but not those behind its hull of competing phases."]}}